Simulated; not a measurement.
{"formula": "CaZnPb", "space_group": "P6_3/mmc", "property": "relaxed structure and formation energy", "method": {"name": "r²SCAN", "program": "our DFT code", "known_error": "On alloys and other crystals with few anions or none in our tests, it missed measured formation enthalpies by 0.05 eV per atom and volumes by 1.5% on average. Its competing phases and elements may have used one too. Put on one zero, their energies agreed within 0.13 meV per atom in nine of ten, but about one magnetic run in fifty ended in another state."}, "notes": ["The values with spin–orbit coupling rest on a further run, with no atom moved. All the others leave it out. In our tests on six compounds, our DFT code and VASP differed by 0.01 eV per atom on average in the coupling's effect on the formation energy.", "The hull is built from a list of measured and predicted phases of these elements, in the same method. Most of those were relaxed by a learned potential and then loosely by DFT, which in a few left the potential's cell as it was.", "Without spin–orbit coupling, which lowers free atoms of Tl, Pb, Bi and Po, the cohesive energy is too high.", "The states at the Fermi level are averaged over about 0.1 eV.", "The formation energy is relative to fcc Ca, hcp Zn and fcc Pb.", "A real form can lie above another if it is made at high pressure or temperature. DFT can also misrank two forms, as r²SCAN puts rutile above anatase, and hcp Co above bcc."], "structure": {"cell": {"a": 4.623, "c": 8.476}, "sites": [["Ca", "2a", 0, 0, 0], ["Zn", "2c", "1/3", "2/3", 0.25], ["Pb", "2d", "1/3", "2/3", 0.75]], "relaxed_in": "r²SCAN", "before_relaxation": {"source": "a calculated one from the Materials Project", "space_group": "P6_3/mmc", "cell": {"a": 4.789, "c": 7.924}, "sites": [["Ca", "2a", 0, 0, 0], ["Zn", "2c", "1/3", "2/3", 0.25], ["Pb", "2d", "1/3", "2/3", 0.75]]}}, "values": {"formation_energy_eV_per_atom": -0.445, "energy_above_hull_meV_per_atom": 45, "cohesive_energy_eV_per_atom": 2.57, "band_gap_eV": 0.0, "states_at_fermi_level_per_eV_per_atom": 0.08, "unenhanced_sommerfeld_coefficient_mJ_per_K2_per_mol_of_atoms": 0.18, "density_g_per_cm3": 6.62, "volume_Å3_per_atom": 26.15, "magnetic_order": "none", "formation_energy_with_spin_orbit_eV_per_atom": -0.46, "band_gap_with_spin_orbit_eV": 0.0, "states_at_fermi_level_with_spin_orbit_per_eV_per_atom": 0.11, "dimensions_of_bonding": 3, "is_polar": false, "nearest_neighbours_Å": {"Zn–Pb": 2.67, "Ca–Zn": 3.41}, "neighbours": {"Ca": "6 Zn at 3.41 Å and 6 Pb at 3.41 Å", "Zn": "3 Pb at 2.67 Å and 6 Ca at 3.41 Å", "Pb": "3 Zn at 2.67 Å and 6 Ca at 3.41 Å"}, "lowest_mixture_of_other_formulas": [{"formula": "CaPb", "space_group": "Cmcm", "share_of_atoms": 0.588, "formation_energy_eV_per_atom": -0.658, "structure_is_by_analogy": true}, {"formula": "Ca4Zn51", "space_group": "R-3", "share_of_atoms": 0.359, "formation_energy_eV_per_atom": -0.196, "structure_is_from": "the Materials Project"}, {"formula": "CaPb3", "space_group": "Pm-3m", "share_of_atoms": 0.052, "formation_energy_eV_per_atom": -0.404, "structure_is_from": "the Materials Project"}], "energy_above_that_mixture_meV_per_atom": 33}, "notes_on_the_results": {"notes": ["DFT reaches this structure both by itself and after a learned potential has taken the relaxation's first steps. No distortion of lower symmetry was looked for, except any that an order of spins or orbitals brings, so the crystal may be unstable against one.", "The crystal lies 45 meV per atom above another structure of this formula, one from the Materials Project in space group P6_3mc. That structure has a formation energy of −0.491 eV per atom and 24.8 Å³ per atom, and is listed with 6 atoms in its primitive cell. On its own mesh of k-points, that structure's gap is zero in r²SCAN.", "The relaxed crystal is itself among the listed phases, one from the Materials Project, and the Materials Project or the COD lists a sample in its space group.", "No lower state came from starting with parallel spins.", "It has no gap, as the valence and conduction bands overlap, by at least 0.61 eV.", "With spin–orbit coupling it has no gap, as the valence and conduction bands overlap by at least 0.57 eV. Without it there is none, as they overlap by at least 0.61 eV. The two overlaps come from different k-points, so a change in them needn't all be the coupling's."]}, "run_times": {"relaxation_and_ground_state": ["Our DFT code, r²SCAN single point, 6 runs (6 atoms): from 6 s (320 k-points, light settings) to 11 s (726 k-points) on 4 vCPUs (AMD EPYC), summing to 51 s.", "Our DFT code, r²SCAN relaxation, 3 runs (6 atoms): from 10 s (320 k-points, 5 steps) to 33 s (320 k-points, 12 steps) on 4 vCPUs (AMD EPYC), summing to 53 s.", "Our DFT code, r²SCAN single point with band energies, 3 runs (6 atoms, 405 k-points): from 8 s (bands at 11 k-points) to 16 s (bands at 128 k-points) on 4 vCPUs (AMD EPYC), summing to 32 s.", "Our DFT code, r²SCAN single point with band energies (6 atoms, 405 k-points, bands at 372 k-points): 11 s on 16 vCPUs (AMD EPYC).", "Our DFT code, r²SCAN single point with density of states (6 atoms, 196 k-points, 1,568-point k-mesh for the density of states): 9 s on 4 vCPUs (AMD EPYC).", "Our DFT code, r²SCAN+SOC single point with density of states (6 atoms, 196 k-points, 1,568-point k-mesh for the density of states): 12 s on 16 vCPUs (AMD EPYC).", "Our DFT code, r²SCAN+SOC single point with band energies (6 atoms, 196 k-points, bands at 10 k-points): 15 s on 4 vCPUs (AMD EPYC).", "Together these used 17 vCPU-minutes."]}}